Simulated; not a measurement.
{"formula": "MgPtGa4", "space_group": "Cmcm", "property": "electric field gradients and quadrupole couplings", "method": {"name": "r²SCAN", "program": "dft", "known_error": "These runs use's own PAW data, which differ from the ground state's."}, "notes": ["The gradients are for atoms at rest. Vzz is the tensor's principal value of largest size. A coupling is the size of eQVzz/h, for the isotope's tabulated quadrupole moment Q (Stone, IAEA, INDC(NDS)-0833, 2021). A site's number counts its element's sites in the structure's order.", "Spin–orbit coupling is left out, which can move the gradients at and beside Pt. In our tests it moved some heavy elements' by next to nothing, and Bi's in Bi₂Se₃ by over half.", "We haven't compared a gradient at Pt with measurement, so the known error doesn't cover it."], "caution": "Some of these results are doubtful; see the notes after them.", "structure": {"cell": {"a": 3.784, "b": 14.298, "c": 7.783}, "sites": [["Mg", "4c", 0, 0.3712, 0.25], ["Pt", "4c", 0, 0.7347, 0.25], ["Ga", "4a", 0, 0, 0], ["Ga", "4c", 0, 0.5591, 0.25], ["Ga", "8f", 0, 0.1796, 0.0438]], "relaxed_in": "r²SCAN", "starting_structure": "a calculated one from the Alexandria database"}, "values": {"sites": {"Mg": {"Vzz_1e21_V_per_m2": 2.28, "asymmetry": 0.49, "isotope": "25Mg", "quadrupole_coupling_size_MHz": 11.0, "highest_NQR_line_MHz": 3.15}, "Pt": {"Vzz_1e21_V_per_m2": 9.99, "asymmetry": 0.9, "Vzz_axis": "along a"}, "Ga1": {"Vzz_1e21_V_per_m2": -9.53, "asymmetry": 0.15, "isotope": "69Ga", "quadrupole_coupling_size_MHz": 39.4, "highest_NQR_line_MHz": 19.8}, "Ga2": {"Vzz_1e21_V_per_m2": -11.1, "asymmetry": 0.01, "isotope": "69Ga", "quadrupole_coupling_size_MHz": 46.0, "highest_NQR_line_MHz": 23.0}, "Ga3": {"Vzz_1e21_V_per_m2": -4.6, "asymmetry": 0.08, "isotope": "69Ga", "quadrupole_coupling_size_MHz": 19.0, "highest_NQR_line_MHz": 9.53}}}, "ground_state": {"method": "r²SCAN", "program": "dft", "energy_above_hull_meV_per_atom": 46, "magnetic_order": "none"}, "notes_on_the_results": {"notes": ["At Pt, a coarser mesh of k-points changes the gradient by 5%.", "By Löwdin's projections in the DFT code, Pt's d orbitals hold 9.04 electrons, and dxy + dx²−y² − (dxz + dyz)/2 − dz² is −0.03, with z along the axis of Vzz. These counts move charge from anions to cations, so they compare only between sites with like neighbours, and to about 0.03 electron. A positive imbalance makes Vzz more positive, but uneven p orbitals, which aren't counted, often outweigh it.", "The gradient at Pt is what is left of large parts that cancel.", "At Mg, Ga1, Ga2 and Ga3, a coarser mesh of k-points may change the gradient by up to a quarter, or by 0.04 × 10²¹ V/m² where it is small.", "Where the asymmetry is near 1, Vzz's sign and axis say little."]}, "run_times": {"this_property": ["r²SCAN single point with electric field gradients (12 atoms, 864 k-points): 45 s on 4 vCPUs (Intel Xeon).", "r²SCAN single point with electric field gradients on a coarser k-mesh as a check (12 atoms, 540 k-points): 57 s on 4 vCPUs (Intel Xeon).", "r²SCAN single point (12 atoms, 540 k-points): 20 s on 16 vCPUs (AMD EPYC).", "Together these used 12 vCPU-minutes."]}}